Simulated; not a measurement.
{"formula": "AgBi", "space_group": "P6_3/mmc", "property": "electric field gradients and quadrupole couplings", "method": {"name": "r²SCAN+rVV10", "program": "dft", "known_error": "In our tests on 74 crystals, 83 quadrupole couplings of various elements lay typically 10% from the measured ones, and within 25% four times in five, though small ones can be far off."}, "notes": ["The gradients are for atoms at rest. Vzz is the tensor's principal value of largest size. A coupling is the size of eQVzz/h, for the isotope's tabulated quadrupole moment Q (Stone, IAEA, INDC(NDS)-0833, 2021, and for Bi arXiv:2503.19488). The gradients are calculated with harder PAW data than usual, which can change the gradients at elements other than Bi by about a tenth.", "Spin–orbit coupling is left out, which can move the gradients at and beside Bi. In our tests it moved some heavy elements' by next to nothing, and Bi's in Bi₂Se₃ by over half."], "caution": "Some of these results are doubtful; see the notes after them.", "values": {"sites": {"Ag": {"Vzz_1e21_V_per_m2": -2.9, "asymmetry": 0.0}, "Bi": {"Vzz_1e21_V_per_m2": 13.8, "asymmetry": 0.0, "Vzz_axis": "along c", "isotope": "209Bi", "quadrupole_coupling_size_MHz": 141, "highest_NQR_line_MHz": 23.4}}}, "structure": {"cell": {"a": 4.557, "c": 5.592}, "sites": [["Ag", "2a", 0, 0, 0], ["Bi", "2c", "1/3", "2/3", 0.25]], "relaxed_in": "r²SCAN+rVV10", "starting_structure": "a calculated one from the Alexandria database"}, "ground_state": {"method": "r²SCAN+rVV10", "program": "dft", "energy_above_hull_meV_per_atom": 115, "magnetic_order": "none"}, "notes_on_the_results": {"notes": ["By Löwdin's projections, Bi's p orbital along the axis of Vzz holds 1.09 electrons, and the two across it 1.18 each on average. These counts move charge from anions to cations, so they compare only between sites with like neighbours, and to about 0.03 electron. In our tests an imbalance of under 0.2 electron followed the gradient poorly.", "At Ag, a coarser mesh of k-points may change the gradient by up to a quarter, or by 0.04 × 10²¹ V/m² where it is small."]}, "run_times": {"this_property": ["r²SCAN+rVV10 single point with electric field gradients (4 atoms, 12,500 k-points, 800 eV cutoff): 30 s on 16 vCPUs (AMD EPYC).", "r²SCAN+rVV10 single point with electric field gradients (4 atoms, 4,860 k-points, 800 eV cutoff): 42 s on 4 vCPUs (AMD EPYC).", "r²SCAN+rVV10 single point (4 atoms, 2,700 k-points): 20 s on 4 vCPUs (AMD EPYC).", "Together these used 12 vCPU-minutes."]}}